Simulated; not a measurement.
{"formula": "Ru2TiGe", "space_group": "Fm-3m", "property": "relaxed structure and ground state", "method": {"name": "vdW-DF3-opt2", "program": "VASP 6.6.1", "in_general": "The crystal is relaxed with density functional theory in VASP, a plane-wave PAW code, using vdW-DF3-opt2, a nonlocal van der Waals functional, with spin. DFT starts from a learned potential's guess (PET-MAD or PET-OMat) where that lies near the starting structure, and from the starting structure too where the guess goes far. A few collinear magnetic orders are tried wherever a moment survives, and the relaxation keeps the starting symmetry unless such an order lowers it. All this is at 0 K, for perfectly ordered crystals, without zero-point energy, spin–orbit coupling or a Hubbard U. VASP gives the energies, forces and stresses, and our own optimiser moves the atoms and the cell, with the stress corrected for the finite cutoff."}, "structure": {"cell": {"a": 6.043}, "sites": [["Ru", "8c", 0.25, 0.25, 0.25], ["Ti", "4a", 0, 0, 0], ["Ge", "4b", 0.5, 0.5, 0.5]], "relaxed_in": "vdW-DF3-opt2", "starting_structure": "a calculated one from the Materials Cloud three-dimensional crystals database, as copied in the data set Massive Atomic Diversity", "before_relaxation": {"space_group": "Fm-3m", "cell": {"a": 6.007}, "sites": [["Ru", "8c", 0.25, 0.25, 0.25], ["Ti", "4a", 0, 0, 0], ["Ge", "4b", 0.5, 0.5, 0.5]]}}, "values": {"volume_Å3_per_atom": 13.8, "density_g_per_cm3": 9.71, "formation_energy_eV_per_atom": -0.685, "band_gap_eV": 0.0, "magnetic_order": "none"}, "notes_on_the_results": {"notes": ["Relaxed Ru₂TiGe: space group Fm-3m, 4 atoms in the primitive cell, 13.80 Å³ per atom, 9.71 g/cm³", "Neighbours: Ru has 4 Ti at 2.62 Å, 4 Ge at 2.62 Å and 6 Ru at 3.02 Å. Ti has 8 Ru at 2.62 Å and 6 Ge at 3.02 Å. Ge has 8 Ru at 2.62 Å and 6 Ti at 3.02 Å.", "Formation energy: −0.685 eV per atom, from hcp Ru (space group P6_3/mmc), ω-Ti (space group P6/mmm; vdW-DF3-opt2 puts this form 12 meV per atom lower than hcp Ti) and Ge (space group Fd-3m).", "Magnetism: no moments. No lower state came from starting with parallel spins.", "Band gap (vdW-DF3-opt2): none, as the valence and conduction bands overlap, by at least 0.15 eV. The density of states at the Fermi level, averaged over about 0.1 eV, is 0.03 per eV per atom."]}, "run_times": {"this_calculation": ["VASP, vdW-DF3-opt2 single point, 3 runs (4 atoms, light settings): from 18 s (432 k-points) to 32 s (5×5×5 k-mesh, spin-polarised) on 16 vCPUs, summing to 75 s.", "The learned potential PET-OMat, finite-difference Hessian to precondition DFT's relaxation, 2 runs (4 atoms): 11 to 16 s each on 4 vCPUs (Intel Xeon).", "VASP, vdW-DF3-opt2 relaxation, 2 runs (4 atoms, 3 steps): 53 s (7×7×7 k-mesh) and 2.4 min (2,000 k-points) on 16 vCPUs.", "VASP, vdW-DF3-opt2 single point with band energies (4 atoms, 9×9×9 k-mesh, bands at 317 k-points): 93 s on 16 vCPUs (Intel Xeon).", "Together these used 99 vCPU-minutes."]}}